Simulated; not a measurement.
{"formula": "RbBeVSe3", "space_group": "Cmcm", "property": "magnetic ground state among collinear orders", "method": {"name": "r²SCAN", "program": "dft", "known_error": "On insulators without a U in our tests, it told rightly whether a magnet has a net moment or is an antiferromagnet in 124 of 135, missed measured ordered moments by 0.4 μB on average, and gave an order to 9 of 22 that really have none. Its competing phases and elements may have used any of our builds. Put on one zero, their energies agreed within 0.13 meV per atom in nine of ten, but about one magnetic run in fifty ended in another state."}, "notes": ["The moments are spins alone, and a site's is that within a sphere whose radius is about 0.4 of its atom's shortest bond.", "A label such as Se2 counts that element's sites, in the structure's order."], "caution": "Some of these results are doubtful; see the notes after them.", "values": {"magnetic_order": "antiferromagnetic", "kind_of_order_is_decided_in_this_method": true, "net_moment_μB_per_formula_unit": 0.0, "site_moments_μB": {"V": [1.86, -1.86], "Se2": [0.04, -0.04]}, "list_of_orders": [{"order": "spins opposed in none of the V–V pairs at 3.71 Å, all at 5.02 Å and none at 7.87 Å", "energy_meV_per_magnetic_atom": -9.8}, {"order": "the ground state's order (spins opposed in none of the V–V pairs at 3.71 Å, all at 5.02 Å and all at 7.87 Å)", "energy_meV_per_magnetic_atom": -8.8}, {"order": "spins opposed in none of the V–V pairs at 3.71 Å, half at 5.02 Å and none at 7.87 Å", "energy_meV_per_magnetic_atom": -4.5}, {"order": "spins opposed in none of the V–V pairs at 3.71 Å, half at 5.02 Å and all at 7.87 Å", "energy_meV_per_magnetic_atom": -3.0}, {"order": "parallel spins", "energy_meV_per_magnetic_atom": 0}]}, "structure": {"cell": {"a": 3.719, "b": 15.285, "c": 10.026}, "sites": [["Rb", "4c", 0, 0.2581, 0.25], ["Be", "4c", 0, 0.5338, 0.25], ["V", "4a", 0, 0, 0], ["Se", "4c", 0, 0.9464, 0.25], ["Se", "8f", 0, 0.3895, 0.5606]], "relaxed_in": "r²SCAN", "starting_structure": "a calculated one from the Open Quantum Materials Database"}, "ground_state": {"method": "r²SCAN", "program": "dft", "energy_above_hull_meV_per_atom": 18}, "notes_on_the_results": {"notes": ["By their coarse meshes of k-points, the list's energies can be several meV off.", "Spins are parallel out to 3.72 Å, and opposed in all of the V–V pairs at 5.01 Å and in all at 6.24 Å. The spins form alternating (011) layers, 4.2 Å apart. The pairs that Se bridges at over 140° are V–Se–V at 5.01 Å (144°), all opposed.", "This is the lowest state found from 11 collinear starts. The list's distances and energies, per V, are from rougher runs with fewer k-points, on the structure relaxed from parallel spins. With the two compared states relaxed and with the full k-points, this state lies 2.5 meV per V below parallel spins. The order that is lowest in the list has no final run to set against this one, so the pattern of the opposed spins is in doubt. The list leaves out further states, from −1.9 up.", "Without a U, the gap in r²SCAN of a compound with moments on an open d shell can be several times too narrow."]}}